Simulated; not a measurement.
{"property": "capture of carriers at a defect's level", "host": "crystalline InGaZnO₄, with Ga and Zn ordered in rows", "formula": "InGaZnO4", "space_group": "P2/m", "defect": "Tc on a site of Ga", "symbol": "Tc_Ga", "level": "(+2/+1)", "series": ["Capture at the levels of Tc_Ga in crystalline InGaZnO₄, with Ga and Zn ordered in rows", "Capture at the (+2/+1) level of Tc_Ga in crystalline InGaZnO₄, with Ga and Zn ordered in rows, alone and with a neighbouring defect", "Capture at the (+2/+1) level of defects on a site of Ga in crystalline InGaZnO₄, with Ga and Zn ordered in rows", "Capture at the (+2/+1) level of Tc on a cation's site, in several hosts"], "method": "Every value is calculated by DFT, and not measured, in our plane-wave PAW DFT code. Each is under its method's name: the screened hybrid HSE06; DD-r²SCAN, which is r²SCAN with a share of 1/ε∞ = 0.247 of unscreened exact exchange; the middle-range hybrid HISS; or plain r²SCAN, whose gap is too narrow. The cell has 168 sites, on r²SCAN's lattice, with one mean-value k-point and smooth cutoffs centred on 510 eV (HSE06 and HISS) and 540 eV (DD-r²SCAN and r²SCAN). Each charge's start came from a search of many sites, shapes and spins in r²SCAN and HSE06. HSE06 relaxed those starts. To find two states that a downhill path joins, one charge's structure is then given the other charge and relaxed. Each method relaxed both states at those spins, and followed each along the line through the minima, with closed shells kept unpolarised. Lower electronic states were searched for at both minima's structures, and not at the other points. The points take a looser SCF tolerance than the default, which moved a test's energy by under 0.2 meV. Where the carrier leaves its orbital on the defect, the difference of the two curves is extended as a straight line. Levels have Kumagai and Oba's correction (Phys. Rev. B 89, 195205), and count from that method's own band edges. The ions beyond the cell are added, as a second vibration that a point charge displaces, to the relaxation energies, Huang–Rhys factors, light, barriers and cross-sections. Cross-sections follow Alkauskas, Yan and Van de Walle (Phys. Rev. B 90, 075202), on each method's anharmonic curves. All take HSE06's electron–phonon coupling with the bands within 26 meV of the edge, uncorrected for the cell's charge, and a point charge's Sommerfeld factor at HSE06's harmonic mean mass. That analysis is by our own code. There is no spin–orbit coupling, dispersion term, vibrational entropy or narrowing of the gap by vibrations.", "lab_check": {"result": "This kind missed most of the marks that were set before it was compared with measurements. Only its levels passed. The figures are HSE06's, mostly for Si, Ge and GaN, and no gate oxide or silicon nitride was checked.", "levels": "Passed in HSE06 and DD-r²SCAN, and missed in the other two. 55 of 57 were found, and missed by 0.13 eV on average (10% of the gap), and by up to 0.67. DD-r²SCAN's missed by 0.13, HISS's by 0.18 and r²SCAN's by 0.28. Differences within a host missed by 0.14 eV, which is 90% of their mean size, though those over 0.2 eV had the right sign in 93% of pairs. The only three in oxides (Ga₂O₃ and ZnO) were all about 0.4 eV too shallow (34 to 71% of their depth). HSE06's gaps of GaN and AlN are 8% too narrow, and the other hybrids' 5 to 16% too wide. Oxides' gaps may be further off.", "relaxation_energies": "Missed. 20 were too large by 0.17 eV on average (53% of the measured mean), as an offset and not a factor, and the other hybrids' were larger still. In GaN about 0.07 eV of that comes from how the measured ones are defined. Changes within a host were good to 28%, and those over 0.1 eV had the right sign in 96% of pairs. Ten phonon energies were 37% too low, largely as they leave out the ions beyond the cell.", "light": "Missed. All 16 energies were too low, by 0.45 eV on average (17%; DD-r²SCAN's missed by 12% and HISS's by 11%) and by up to 1.3 in ZnO, though changes over 0.2 eV within a host all had the right sign. Ten widths in GaN were within 11% on average, but their order was unreliable.", "cross_sections": "Missed badly. 30 of 44 got a value. The 16 that release under three times their relaxation energy were off by a median factor of 10, and by up to 10⁵. The other 14 were off by a median factor of about 6,000, and by up to 10¹⁰ or more, nearly all too low, as were all 7 at attractive centres.", "barriers": "Missed. The cross-sections' own had a value for only 11, which missed by 0.02 eV on average, or as much as their size. Of the 16 classical barriers on the curves, 8 were under 0.1 eV, and the rest were 0.12 to 2.3 eV. So a high barrier or a small cross-section here doesn't show that the real capture is slow."}, "known_error": "A random sample, of 69 levels of 25 defects, was repeated in HSE06 in a cell about twice as large, at one k-point. In gaps over 2 eV the levels moved by 0.3% of the gap on average, the relaxation energies by 1.5% of their mean and the barriers by 5% of theirs. In narrower gaps those were 1.3%, 7% and 27%, the last mostly in a few cases. Cross-sections typically moved under twofold, but at worst by over 10⁵ (in Ge). By the later, fuller set of those repeats, about one in nine distances between the minima, and one in seven Huang–Rhys factors, moved by 10% or more. Searching 26 crossings in all coordinates changed their barriers by about 20% of their mean, and lowered 5 by over 0.1 eV. In a small cell, VASP's HSE06 repeated 172 sums of the two relaxation energies to 0.3% of their mean in the wider gaps, and to 0.5% in the narrower. In one more it ended in another electronic state, and was 55% higher. A barrier that rests on an extended curve is rough. Searching 47 defects again, with three times the random moves, found a state that was over 0.1 eV lower at 5 of their 154 stable charges (3%), all in oxides.", "definitions": "Q is the mass-weighted distance along the straight line from the higher charge's minimum (x = 0) to the lower's (x = 1). A charge's relaxation energy is its energy at the other's structure above its own minimum. Its phonon energy is from the cell's curvature along Q about that minimum, and its Huang–Rhys factor counts the phonons in its relaxation. A barrier on the curves is the least classical energy at which the two states meet, with the carrier at its band's edge. Tunnelling or a crossing off the line can make a real activation energy far lower, and a repulsive centre's field adds to it. Marcus's is (released − λ)²/4λ, for the mean relaxation energy λ, where the two are within twofold. A capture is inverted if it releases more than the final charge's relaxation energy. Light's energies are vertical ones, between the level and that band's edge. They're given where they lie in the gap and both charges keep the carrier on the defect, and don't show that it glows. A width is at half height, for a Gaussian. It takes one vibration along the line for all those in the cell, and so is narrower than they would give wherever soft and stiff ones both take part. A cross-section is for direct capture by many phonons alone, into one final structure, and is the coefficient over √(3kT/m), with the density-of-states mass. It leaves out capture through excited or hydrogen-like states, other vibrations, Auger capture and light, so a real one can be far larger. The carrier is taken to be in its band, though many oxides trap holes by themselves. A host's atom between the sites, with an empty site beside it, has sometimes just swung aside by about 1 Å, with its bonds whole. A small v is a vacancy.", "notes_with_values_in_HSE06_unless_they_name_another_method": ["Some of these results are doubtful; see the notes after them."], "band_gap_eV": {"HSE06": 3.02, "DD-r²SCAN": 4.08, "HISS": 4.04, "r²SCAN": 1.79}, "level_above_valence_band_eV": {"HSE06": 2.08, "DD-r²SCAN": 2.43, "HISS": 2.34, "r²SCAN": 1.3}, "distance_between_the_minima_u½Å": {"HSE06": 2.94, "DD-r²SCAN": 2.92, "HISS": 2.89, "r²SCAN": 2.96}, "longest_move_of_an_atom_Å": {"HSE06": 0.19, "DD-r²SCAN": 0.19, "HISS": 0.19, "r²SCAN": 0.18}, "part_of_each_relaxation_energy_from_ions_beyond_the_cell_eV": 0.26, "states": [{"charge": 2, "net_spin_μB": 2, "structure_in_HSE06": "One Tc lies on a 5-fold site of Ga, with 5 O at 1.78 to 2.10 Å.", "relaxation_energy_eV": {"HSE06": 1.34, "DD-r²SCAN": 1.41, "HISS": 1.48, "r²SCAN": 1.15}, "phonon_energy_meV": {"HSE06": 34, "DD-r²SCAN": 35, "HISS": 36, "r²SCAN": 31}, "Huang_Rhys_factor": {"HSE06": 36.0, "DD-r²SCAN": 37.0, "HISS": 37.0, "r²SCAN": 33.0}}, {"charge": 1, "net_spin_μB": 3, "structure_in_HSE06": "One Tc lies on a 5-fold site of Ga, with 5 O at 1.89 to 2.09 Å.", "relaxation_is_a_rough_one_from_an_extended_curve_in": "HSE06 and r²SCAN", "relaxation_energy_eV": {"HSE06": 1.37, "DD-r²SCAN": 1.48, "HISS": 1.57, "r²SCAN": 1.13}, "phonon_energy_meV": {"HSE06": 33, "DD-r²SCAN": 34, "HISS": 36, "r²SCAN": 30}, "Huang_Rhys_factor": {"HSE06": 37.0, "DD-r²SCAN": 39.0, "HISS": 40.0, "r²SCAN": 33.0}}], "electron_capture": {"reaction": "Tc_Ga(+2) + e⁻ → Tc_Ga(+1)", "centre": "attractive", "energy_released_eV": {"HSE06": 0.94, "DD-r²SCAN": 1.65, "HISS": 1.7, "r²SCAN": 0.49}, "barrier_rests_on_an_extended_curve_in": "HSE06, DD-r²SCAN, HISS and r²SCAN", "barrier_on_the_curves_eV": {"HSE06": 0.04, "DD-r²SCAN": 0.01, "HISS": 0.0}, "Marcus's_barrier_eV": {"HSE06": 0.03, "DD-r²SCAN": 0.01, "HISS": 0.01, "r²SCAN": 0.09}, "emitted_light_eV": {"DD-r²SCAN": 0.18, "HISS": 0.14}, "absorbed_light_that_frees_the_carrier_eV": {"HSE06": 2.27, "DD-r²SCAN": 3.06, "HISS": 3.18, "r²SCAN": 1.64}, "doubts_on_the_cross_section": "The coupling along the line is very weak, as it is where symmetry forbids it, so other vibrations, or a band just past the edge, may carry the capture. An attractive centre often captures much faster through its hydrogen-like states.", "direct_multiphonon_cross_section_at_300_K_cm²": {"HSE06": 1.1e-16, "DD-r²SCAN": 4.1e-16, "HISS": 3.9e-16, "r²SCAN": 1.1e-17}, "its_range_among_the_hybrids_in_decades": 0.6, "in_HSE06": {"coupling_eV_per_u½Å": 0.0019, "coupling_taken_at": "Tc_Ga(+1)", "Sommerfeld_factor_at_300_K": 14.0, "coefficient_at_300_K_cm³_per_s": 2.6e-09, "cross_section_cm²": {"150 K": 1.7e-16, "450 K": 8.6e-17}, "its_activation_energy_near_300_K_eV": -0.02}}, "hole_capture": {"reaction": "Tc_Ga(+1) + h⁺ → Tc_Ga(+2)", "centre": "repulsive", "energy_released_eV": {"HSE06": 2.08, "DD-r²SCAN": 2.43, "HISS": 2.34, "r²SCAN": 1.3}, "barrier_rests_on_an_extended_curve_in": "r²SCAN", "barrier_on_the_curves_eV": {"r²SCAN": 0.01}, "Marcus's_barrier_eV": {"HSE06": 0.1, "DD-r²SCAN": 0.17, "HISS": 0.11, "r²SCAN": 0.01}, "emitted_light_eV": {"HSE06": 0.75, "DD-r²SCAN": 1.02, "HISS": 0.86, "r²SCAN": 0.15}, "its_width_at_0_K_eV": {"HSE06": 0.52, "DD-r²SCAN": 0.54, "HISS": 0.56}, "absorbed_light_that_frees_the_carrier_eV": {"DD-r²SCAN": 3.91, "HISS": 3.91}, "direct_multiphonon_cross_section_at_300_K_cm²": {"HSE06": 8.8e-21, "DD-r²SCAN": 9.8e-22, "HISS": 4.5e-21}, "its_range_among_the_hybrids_in_decades": 1.0, "in_HSE06": {"coupling_eV_per_u½Å": 0.017, "coupling_taken_at": "Tc_Ga(+1)", "Sommerfeld_factor_at_300_K": 0.00055, "coefficient_at_300_K_cm³_per_s": 7.2e-14, "cross_section_cm²": {"150 K": 2.9e-22, "450 K": 5.6e-20}, "its_activation_energy_near_300_K_eV": 0.12}}, "agreement_between_methods": {"the_level_lies": {"in the gap's upper half": "HSE06, DD-r²SCAN, HISS and r²SCAN"}, "the_lower_barrier_on_the_curves_is": {"the electron's": "HSE06, DD-r²SCAN and HISS", "the hole's": "r²SCAN"}, "the_electron's_capture_is": {"not inverted": "HSE06 and r²SCAN", "inverted": "DD-r²SCAN and HISS"}, "the_hole's_capture_is": {"inverted": "HSE06, DD-r²SCAN, HISS and r²SCAN"}, "range_of_λ_among_the_hybrids_as_percent_of_its_mean": 12}, "atoms_in_HSE06": {"orbital_that_takes_the_carrier": "By Löwdin's projections at x = 0.5 and one k-point, which can make like atoms differ, it has 57% on Tc1 (mostly d), 11% on O3 (mostly p), 11% on O2 (mostly p) and 10% on O1 (mostly p), and 1% on the half of the atoms that is furthest from the defect.", "bonds_and_near_distances_that_change_most_Å_from_+2_to_+1": ["Ga1–O1 2.571 → 2.347", "Ga3–O2 2.006 → 1.872", "O3–Ga2 2.003 → 1.872", "O2–Tc1 1.832 → 1.955", "O3–Tc1 1.834 → 1.955", "O1–Tc1 1.780 → 1.887"], "columns": "atom | place at x = 0, in Å from the defect's middle | move to x = 1, in Å | moments at x = 0 and 1, in μB | Bader charges likewise", "nearest_atoms": ["Tc1 | 0.00 0.00 0.00 | -0.08 -0.05 -0.04 | 1.46 2.31 | 2.34 2.09", "O1 | 1.54 0.89 -0.09 | 0.00 0.01 -0.13 | 0.11 0.13 | -1.08 -1.17", "O2 | -1.56 0.95 -0.15 | -0.09 0.16 -0.04 | 0.10 0.12 | -1.15 -1.25", "O3 | 0.04 -1.83 -0.14 | 0.09 -0.16 -0.04 | 0.10 0.12 | -1.15 -1.25", "O4 | -0.03 -0.02 1.94 | -0.04 -0.02 -0.02 | 0.10 0.10 | -1.22 -1.25", "O5 | 0.06 0.04 -2.10 | -0.06 -0.04 -0.02 | 0.02 0.03 | -1.29 -1.29", "Ga1 | 1.64 0.95 -2.65 | -0.03 -0.01 0.09 | 0.01 0.01 | 1.97 1.98", "Ga2 | 1.72 -2.91 0.01 | 0.01 -0.03 0.01 | 0.00 0.02 | 2.00 1.99", "Ga3 | -1.66 2.95 0.01 | -0.01 0.02 0.02 | 0.00 0.02 | 2.00 1.99"]}, "curves_in_HSE06": {"columns": "x | Q in u½Å | the cell's energy in eV above its own minimum, of Tc_Ga(+2) | of Tc_Ga(+1). Brackets mark a point that the curve leaves out, as one charge's electrons are changing their state there or before it, and a dash one that wasn't obtained.", "points": ["-1.43 | -4.20 | 2.608 | –", "-1.06 | -3.12 | 1.408 | –", "-0.71 | -2.08 | 0.609 | –", "-0.35 | -1.04 | 0.148 | (1.348)", "0.00 | 0.00 | 0.000 | (1.047)", "0.25 | 0.74 | 0.072 | 0.629", "0.50 | 1.47 | 0.280 | 0.282", "0.75 | 2.21 | 0.618 | 0.070", "1.00 | 2.94 | 1.076 | 0.000", "1.35 | 3.98 | 1.909 | 0.139", "1.73 | 5.10 | 3.019 | 0.598", "2.12 | 6.24 | (3.814) | 1.400", "2.53 | 7.44 | – | 2.604"]}, "host_crystal": {"primitive_cell_Å": ["6.6346 0.0248 0.0275", "-1.6479 2.8543 0.0000", "1.6985 0.9806 8.6074"], "supercell_matrix": [[-2, -3, 1], [0, 3, -1], [-1, -3, -1]], "nearest_image_Å": 13.2, "means_over_directions_in_r²SCAN": {"optical_permittivity": 4.05, "static_permittivity": 11.9, "mean_longitudinal_optical_phonon_meV": 70}, "masses_of_one_band_and_valley_in_HSE06": {"electron": {"density_of_states": 0.25, "harmonic_mean": 0.25}, "hole": {"density_of_states": 2.1, "harmonic_mean": 1.7}}}, "notes_on_the_results": {"notes_with_values_in_HSE06_unless_they_name_another_method": ["At the other charge's structure Tc_Ga(+1) has a lower electronic state than the one whose values are given: by 0.22 eV in HISS (net spin 1 μB)."]}, "run_times": ["HSE06 relaxation and search for lower electronic states in our DFT code, 3 runs (168 atoms): 26 to 40 s each on one H200.", "HSE06 in our DFT code: both charges' relaxations, the points of both curves, and the searches for lower electronic states (168 atoms): 231 s on one H200.", "HSE06 relaxation of the perfect supercell, and band edges in the primitive cell, in our DFT code (168 atoms): 20 s on one H200.", "HSE06 electron–phonon couplings with the band edges in our DFT code (168 atoms): 177 s on one H200.", "DD-r²SCAN in our DFT code: both charges' relaxations, the points of both curves, and the searches for lower electronic states (168 atoms): 412 s on one H100.", "DD-r²SCAN relaxation of the perfect supercell, and band edges in the primitive cell, in our DFT code (168 atoms): 27 s on one H200.", "HISS in our DFT code: both charges' relaxations, the points of both curves, and the searches for lower electronic states (168 atoms): 350 s on one H200.", "HISS relaxation of the perfect supercell, and band edges in the primitive cell, in our DFT code (168 atoms): 41 s on one H200.", "r²SCAN in our DFT code: both charges' relaxations, the points of both curves, and the searches for lower electronic states (168 atoms): 1,473 s on 32 vCPUs (Intel Xeon).", "r²SCAN relaxation of the perfect supercell, and band edges in the primitive cell, in our DFT code (168 atoms): 18 s on 32 vCPUs (AMD EPYC)."]}